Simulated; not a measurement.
{"formula": "Pr3Au3Bi4", "space_group": "I-43d", "property": "vacancy", "of": {"defect": "Pr vacancy", "charge": 0}, "method": {"name": "r²SCAN+rVV10 supercell, relaxed in a fixed cell", "program": "our DFT code", "known_error": "In 25 pure metals the vacancy's energy was 0.3 eV from the measured one on average and up to 1.1 eV off, and five vacancies other than O's in compounds with a gap were 0.2 to 1.1 eV too low; no alloy or metallic compound was checked, and of magnetic compounds only two oxides, whose O vacancies were 0.3 and 0.9 eV too high."}, "notes": ["It is in a supercell of 60 atoms that repeats every 10.3 Å.", "The 4f electrons of Pr are held in the core, so a vacancy's electrons or holes can't change their number here. If they do in the real crystal, the vacancy takes less energy.", "In the compound the chemical potential of Pr is at most its element's, and wherever it is lower, the vacancy costs less by as much.", "Only the neutral defect was calculated, though in a crystal with a gap a charged one may cost less.", "The values leave out spin–orbit coupling.", "The remaining notes are on the crystal's structure and ground state.", "Pr is calculated as trivalent, with its 4f electrons held in the core, so their moment and levels are left out. Its PAW file is pslibrary's, regenerated with an added f projector that was set by agreement with VASP.", "The ground state leaves out spin–orbit coupling, which may narrow or close its gap.", "Without spin–orbit coupling, the gap in r²SCAN+rVV10 of a compound of Pb, Bi or Po can be far wider than the real one, as it is in PbTe and Bi₂Te₃."], "caution": "The crystal's structure or ground state is in some doubt; see the notes after the results.", "values": {"formation_energy_with_its_atom_put_in_its_element_eV": 4.72, "the_same_with_no_atom_moved_eV": 4.83, "element_as": "double hcp Pr (space group P6_3/mmc)", "change_of_net_moment_without_4f_moments_muB": null}, "structure": {"cell": {"a": 10.26}, "sites": [["Pr", "12a", 0.375, 0, 0.25], ["Au", "12b", 0.875, 0, 0.25], ["Bi", "16c", 0.0881, 0.0881, 0.0881]], "relaxed_in": "r²SCAN+rVV10", "starting_structure": "a calculated one from the Materials Project"}, "ground_state": {"method": "r²SCAN+rVV10", "program": "our DFT code", "energy_above_hull_meV_per_atom": 0, "magnetic_order_without_4f_moments": "none"}, "notes_on_the_results": {"notes": ["Relaxing moves the nearest atoms: 4 Au by 0.04 Å inwards; 8 Bi by 0.04 Å inwards on average.", "It has no moment in this cell, where both spins share an odd number of electrons equally, though a lone vacancy would have at least one unpaired. The crystal's gap in r²SCAN+rVV10 is 0.57 eV, and the vacancy leaves 3.0 empty states about 0.1 eV above the valence band.", "A learned potential (PET-OMat) gave DFT its first guess, and found no other low minimum by pushing the atoms around this vacancy.", "The remaining notes are on the crystal's structure and ground state.", "A further run in VASP shows that spin–orbit coupling may open, close or invert a gap in the ground state."]}, "run_times": {"this_property": ["The learned potential PET-OMat, relaxations of a supercell with a vacancy (59 atoms, 1 defect position): 26 s on 16 vCPUs (Intel Xeon).", "Our DFT code, r²SCAN+rVV10 relaxation in a fixed cell, 2 runs (9 k-points, 4 steps): 28 s (59 atoms) and 42 s (60 atoms) on 16 vCPUs (AMD EPYC).", "Our DFT code, r²SCAN+rVV10 single point, 4 runs (59 atoms): from 34 s (9 k-points) to 61 s (9 k-points, spin-polarised) on 16 vCPUs, summing to 3.3 min.", "Our DFT code, r²SCAN+rVV10 single point, 2 runs (20 atoms): 18 s (3×3×3 k-mesh) and 49 s (96 k-points) on 4 vCPUs (AMD EPYC).", "Together these used 82 vCPU-minutes.", "Its runs, timed or not, include those on the perfect crystal, but not any shared ones behind its element's energy."]}}